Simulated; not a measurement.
{"series": "Capture at the levels of Mn_B in zinc-blende BAs", "what_changes": "the charge", "about": "These values are gathered from the members' own records, and the series may have further members that aren't given here. A pair of members is compared in the methods that have both. The methods disagree on it if two put it in opposite orders, each by more than any stated margin, and it's otherwise too close to tell if one is within that margin. Signs are counted likewise. A percentage is null where the mean size is within the margin. Agreement between methods doesn't show that they're right.", "quantities": [{"quantity": "the level above the valence band, in eV", "methods_and_checks": ["DFT, in supercells of 120 to 224 sites, with the screened hybrid HSE06, r²SCAN with 1/ε∞ of exact exchange (DD-r²SCAN), the middle-range hybrid HISS and plain r²SCAN. Each has its own band edges and its own curves, along the line between the two charges' minima. A small v is a vacancy. HSE06's levels passed their lab check, missing 55 measured ones, mostly in Si, Ge and GaN, by 0.13 eV on average (10% of the gap), while HISS's and r²SCAN's failed it. HSE06's differences within a host missed by 0.14 eV, nearly their own mean size, its only three in oxides were about 0.4 eV too shallow, and no gate oxide or silicon nitride was checked."], "members": [{"member": "(+1/0)", "note": "Its own record has further notes.", "HSE06": 0.04, "DD-r²SCAN": 0.09, "HISS": 0.07, "r²SCAN": 0.04}, {"member": "(0/-1)", "HSE06": 0.49, "DD-r²SCAN": 0.55, "r²SCAN": 0.47}]}, {"quantity": "the mean of the two charges' relaxation energies, in eV", "methods_and_checks": ["DFT, in supercells of 120 to 224 sites, with the screened hybrid HSE06, r²SCAN with 1/ε∞ of exact exchange (DD-r²SCAN), the middle-range hybrid HISS and plain r²SCAN. Each has its own band edges and its own curves, along the line between the two charges' minima. A small v is a vacancy. These missed their lab check: 20 in HSE06, mostly in GaN, were too large by 0.17 eV on average (53% of their mean), as an offset and not a factor, though changes within a host were good to 28%."], "members": [{"member": "(+1/0)", "note": "Its own record has further notes.", "HSE06": 0.08, "DD-r²SCAN": 0.07, "HISS": 0.09, "r²SCAN": 0.05}, {"member": "(0/-1)", "HSE06": 0.09, "DD-r²SCAN": 0.09, "HISS": 0.11, "r²SCAN": 0.07}], "agreement": {"margin": 0.03, "all methods": {"on_each_member's_sign": {"agree": 2, "disagree": 0}, "on_each_pair's_order": {"agree": 0, "disagree": 0}}, "DD-r²SCAN against HSE06": {"on_each_member's_sign": {"agree": 2, "disagree": 0}, "on_each_pair's_order": {"agree": 0, "disagree": 0}, "mean_difference": -0.005, "mean_absolute_difference_as_percent_of_the_mean_size": 5.9, "mean_absolute_difference_in_changes_between_members_as_percent_of_their_mean_size": null}, "HISS against HSE06": {"on_each_member's_sign": {"agree": 2, "disagree": 0}, "on_each_pair's_order": {"agree": 0, "disagree": 0}, "mean_difference": 0.015, "mean_absolute_difference_as_percent_of_the_mean_size": 17.6, "mean_absolute_difference_in_changes_between_members_as_percent_of_their_mean_size": null}, "r²SCAN against HSE06": {"on_each_member's_sign": {"agree": 2, "disagree": 0}, "on_each_pair's_order": {"agree": 0, "disagree": 0}, "mean_difference": -0.025, "mean_absolute_difference_as_percent_of_the_mean_size": 29.4, "mean_absolute_difference_in_changes_between_members_as_percent_of_their_mean_size": null}}}, {"quantity": "the classical barrier to capturing a hole, in eV, where the level is in the gap and the curves give one under 2.5", "methods_and_checks": ["DFT, in supercells of 120 to 224 sites, with the screened hybrid HSE06, r²SCAN with 1/ε∞ of exact exchange (DD-r²SCAN), the middle-range hybrid HISS and plain r²SCAN. Each has its own band edges and its own curves, along the line between the two charges' minima. A small v is a vacancy. These missed their lab check: half of 16 in HSE06 were 0.12 to 2.3 eV where the measured activation energy is under 0.09, so a high one doesn't show that the real capture is slow."], "members": [{"member": "(+1/0)", "note": "Its own record has further notes. DD-r²SCAN's rests on an extended curve.", "HSE06": 0.0, "DD-r²SCAN": 0.0, "HISS": 0.0, "r²SCAN": 0.0}, {"member": "(0/-1)", "note": "HSE06's, DD-r²SCAN's, HISS's and r²SCAN's rest on an extended curve."}]}]}